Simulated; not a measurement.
{"formula": "Cs2HgZn2H6", "space_group": "P-1", "property": "band gap", "method": {"name": "HSE06, without phonons or spin–orbit coupling, but for the values that name the coupling", "program": "dft", "known_error": "In our tests on 150 semiconductors to which it gave 1 to 4 eV, HSE06 missed the measured gap by 0.3 eV on average, and was up to about 1 eV too narrow in ionic ones."}, "notes": ["HSE06's band edges were sought on its k-mesh, at points where the ground state's bands lie at or near their edges, and where its own levels pointed to a narrower gap. So a place that symmetry doesn't fix is usually taken from those bands, and is only rough.", "The change that spin–orbit coupling makes to the gap is from HSE06 made self-consistent with it.", "In our tests on 16 gaps under 4 eV, HSE06 with the coupling was 0.2 eV narrower than measured on average, and it can be 1 eV narrower in an ionic crystal.", "Coordinates of k are in the reciprocal axes of the conventional cell."], "structure": {"cell": {"a": 6.227, "b": 6.371, "c": 7.369, "alpha": 96.81, "beta": 104.87, "gamma": 116.77}, "sites": [["Cs", "2i", 0.4628, 0.7241, 0.2527], ["Hg", "1a", 0, 0, 0], ["Zn", "2i", 0.1726, 0.5693, 0.6598], ["H", "2i", 0.041, 0.3369, 0.4398], ["H", "2i", 0.1162, 0.4452, 0.8301], ["H", "2i", 0.4621, 0.7578, 0.685]], "relaxed_in": "r²SCAN", "starting_structure": "a calculated one from the Alexandria database"}, "values": {"band_gap_eV": 3.41, "gap_type": "indirect", "valence_top_at": "zone-boundary point k = (0.5, 0, 0)", "conduction_bottom_at": "zone-boundary point k = (0.5, −0.5, 0)", "least_direct_gap_eV": 3.93, "least_direct_gap_at": "near k = (0.32, 0.19, 0.25)", "band_gap_with_spin_orbit_eV": 3.33, "least_direct_gap_with_spin_orbit_eV": 3.81}, "ground_state": {"method": "r²SCAN", "program": "dft", "energy_above_hull_meV_per_atom": 38, "band_gap_eV": 2.94, "band_gap_with_spin_orbit_eV": 2.85, "magnetic_order": "none"}, "run_times": {"this_property": ["HSE06 single point with band energies, 2 runs (11 atoms): 8 s (48 k-points, bands at 5 k-points) and 11 s (18 k-points, bands at 3 k-points) on 16 vCPUs.", "HSE06+SOC single point with band energies (11 atoms, 18 k-points, bands at 3 k-points): 58 s on 16 vCPUs (Intel Xeon).", "Together these used 21 vCPU-minutes."]}}